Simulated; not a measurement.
{"subject": "A step of wet etching: the Si–Br bond of Si(SiH₃)₃–Br, attacked in water by water, with 4 further water molecules", "context": "The cluster is a free molecule that stands for one site of silicon after a halogen's etch, with no lattice to hold it. The etchant is met in rinses and every aqueous bath. Clusters and etchants are crossed systematically, so this needn't be a workable etch, and one step's rate isn't a film's etch rate.", "cluster_smiles": "[SiH3][Si:1]([SiH3])([SiH3])[Br:2]", "etchant_smiles": "[OH2:3]", "numbered_atoms": "1 is the centre, 2 leaves it, and 3 or an atom like it attacks. Protons on N, O, S and halogens are free to move, so the names are of the starting forms.", "total_charge": 0, "method": {"search": "A learned potential (OrbMol-v2), with a correction for the solvent that we fitted to DFT, searched at random for the complexes, intermediates and saddles, with protons passing directly or by way of the other molecules. It kept only paths on which the named etchant breaks the named bond, though a water may bind the centre too, and which leave the cluster's other bonds whole. So an attack by another of the molecules, on another bond or on a capping group may be faster. Most of that search ran on a quicker network that we taught to copy the potential, which then refined the lowest. All structures are closed shells, so no path by way of radicals, or of the solid's own electrons and holes, was searched.", "structures_and_vibrations": "B3LYP-D4 in PySCF, in a C-PCM continuum of water with SMD's radii (but at least 2 Å for metals), then converged the lowest candidates, followed each saddle downhill to both its ends by relaxations in short steps, and gave the vibrations, by differences of its forces. Its basis is def2-SVP on H to F, and def2-TZVP on heavier atoms without the main groups' f functions, with diffuse functions on N, chalcogens and halogens. Every structure, vibration and energy here is from DFT or beyond. ", "energies": "Final energies are single points by PySCF, in the def2-TZVPD basis with density fitting, in SMD's continuum of water at 25 °C, with SMD18's radii for Br and I and at least 2 Å for each metal. Elements past Kr have def2's scalar-relativistic core potentials, and there is no other relativity, no spin–orbit coupling and no counterpoise correction. The second continuum is C-PCM, with 1.2 times the van der Waals radii (1.32 Å for H, and at least 2.4 Å for metals) and no surface tensions. The values in a vacuum are on the same structures. There most ions with two or more negative charges don't bind their last electrons, which only the basis holds in. CCSD(T) is a composite estimate of its basis limit in a vacuum, with ωB97M-V's solvation energy added: Hartree–Fock in quadruple zeta, MP2's correlation extrapolated from triple and quadruple zeta (both by PySCF), and Psi4's DLPNO-CCSD(T) less its local MP2 in triple zeta, with its normal cut-offs, but for a tight one on pairs and looser ones on triples. The bases are jun-cc-pV(n+d)Z for H, B to F and Al to Cl, cc-pwCVnZ for the d block, and aug-cc-pwCVnZ less its highest diffuse shell for the heavier p block, with core potentials from Cu on. The d block's outer cores and the heavier p block's d shells are correlated, and other cores are frozen. On 14 small reactions of ours, the local approximation was 0.014 eV (0.6% of their mean size) from canonical CCSD(T) on average, and at most 0.04 eV (3%), and bound every complex a little too weakly.", "charges_and_bond_orders": "Charges, Wiberg's bond orders (both in intrinsic atomic orbitals) and frontier levels are ωB97M-V's in SMD. Atoms are numbered by their lines in that point's own structure, and angles are in degrees.", "free_energies": "A free energy adds to each method's energy the zero-point and thermal terms of a rigid rotor and harmonic oscillator, with Grimme's free-rotor entropy for soft modes, at 1 mol/L. Each state is the lowest arrangement that was found for it, with no symmetry number or entropy of conformers, so values are for one bond. Changes of conformer and of hydrogen bonds, the moves of protons away from an intermediate's centre or within the reactants' and products' complexes, and a metal's uptake of water are all taken to be fast.", "barriers_and_rates": "The barrier is the largest rise in free energy along the path, from the separate reactants, their complex, or any intermediate that is reached before that rise's top. B3LYP-D4, with estimated thermal terms, judges which minima off the path are so reached. But where such a minimum seemed deep enough to raise the barrier, and its way in lay within about 30 kJ/mol of that top, ωB97M-V at 25 °C settles it for all methods. Every method's barrier is along the path that is lowest by ωB97M-V, which needn't be its own lowest. Rates are Eyring's, with no tunnelling or recrossing. The continuum is that of pure water at 25 °C at every temperature, which is a rough stand-in for a hot or concentrated bath, and its own entropy is counted in the energy. Bringing molecules together costs a gas's entropy here, so a barrier from the separate reactants probably grows too fast with temperature, by roughly 15 kJ/mol in 100 K, and these rates give no reliable activation energy."}, "known_errors": "These calculations missed their check against measurements, in every method. On 31 measured rates of molecules in water, ωB97M-V's barriers are 13 kJ/mol (17%) off on average, which is over a hundredfold in rate. It orders 49 of 53 clearly different pairs of molecules' rates rightly, but its differences are about as far off as the measured ones are large. Against 19 etch rates of Si, Ge and their compounds, each taken as one site's barrier, it's 27 kJ/mol (30%) off, and orders only 16 of 21 clear pairs rightly, so it doesn't predict selectivities. Its 22 activation energies are 30 kJ/mol (51%) too low on average. No molecule tested an oxidation, fluoride's attack on Si, or any bond of Si or Ge but Si–O, and nothing tested HfO₂, ZrO₂, a low-k film or any III–V compound but AlN. In our own tests, three new searches in place of the one, with an earlier and less thorough way of following them up, moved 102 barriers by 4 kJ/mol (6%) on average, 13 of them by over 10, and by at most 26. Converging and vibrating the structures again in a triple-zeta basis on every atom moved 21 smaller cases' barriers by 1.2 kJ/mol (1.4%) on average, and by at most 4. The forces leave out the grid's response. Adding it, on a finer grid, moved 34 structures' free energies by 0.3 kJ/mol on average (0.4% of a typical barrier), and by at most 3.", "separate_reactants": {"about": "The zero of every level is the cluster alone at 1 mol/L, and the etchant together with its waters at 11.1 mol/L, which is pure water's 55.3 shared among such clusters, each in the continuum.", "cluster": {"centre": "Si2", "centre's_charge": 0.14, "centre's_neighbours": [{"atoms": "Si2–Br5", "group": "Br, which leaves", "length_ang": 2.303, "bond_order": 0.86, "charge": -0.32, "hydrogen_bonds_accepted": 0}, {"atoms": "Si2–Si1", "group": "SiH₃", "length_ang": 2.346, "bond_order": 0.97, "charge": 0.42, "angle_from_the_leaving_atom": 106}, {"atoms": "Si2–Si3", "group": "SiH₃", "length_ang": 2.346, "bond_order": 0.97, "charge": 0.42, "angle_from_the_leaving_atom": 106}, {"atoms": "Si2–Si4", "group": "SiH₃", "length_ang": 2.346, "bond_order": 0.97, "charge": 0.42, "angle_from_the_leaving_atom": 106}], "highest_filled_eV": -9.547, "lowest_empty_eV": 0.407}, "etchant_with_its_waters": {"molecules": "5 H₂O", "highest_filled_eV": -11.423, "imaginary_modes_counted_as_real_per_cm": ["6i"]}}, "mechanism": "associative: the centre takes a new group, and the bond breaks afterwards", "lowest_path_found": [{"point": "the reactants' complex", "molecules": "Si₄H₉Br + 5 H₂O", "free_energy_at_25_C_kJ_per_mol": {"ωB97M-V": 23.5, "PBE0-D3(BJ)": 29.1, "r²SCAN-D4": 26.6, "LC-ωPBE-D3(BJ)": 26.6, "ωB97M-V in C-PCM": 26.3}, "energy_without_thermal_terms_by_ωB97M-V_kJ_per_mol": -32.1, "centre": "Si2", "centre's_charge": 0.16, "centre's_neighbours": [{"atoms": "Si2–Br5", "group": "Br, which leaves", "length_ang": 2.362, "bond_order": 0.76, "charge": -0.39, "hydrogen_bonds_accepted": 0}, {"atoms": "Si2–Si1", "group": "SiH₃", "length_ang": 2.347, "bond_order": 0.97, "charge": 0.43, "angle_from_the_leaving_atom": 104}, {"atoms": "Si2–Si3", "group": "SiH₃", "length_ang": 2.345, "bond_order": 0.98, "charge": 0.43, "angle_from_the_leaving_atom": 98}, {"atoms": "Si2–Si4", "group": "SiH₃", "length_ang": 2.345, "bond_order": 0.98, "charge": 0.43, "angle_from_the_leaving_atom": 99}]}, {"point": "held point 1", "what": "No lower saddle was found for this part, in which Si2–O9 forms. In its place this is the structure relaxed with Si2–O9 held apart, from which DFT falls to the bonded side when it's let go.", "force_left_on_that_bond_eV_per_ang": 0.11, "free_energy_at_25_C_kJ_per_mol": {"ωB97M-V": 32.3, "PBE0-D3(BJ)": 39.7, "r²SCAN-D4": 37.9, "LC-ωPBE-D3(BJ)": 35.8, "ωB97M-V in C-PCM": 43.1}, "energy_without_thermal_terms_by_ωB97M-V_kJ_per_mol": -20.1, "centre": "Si2", "centre's_charge": 0.14, "centre's_neighbours": [{"atoms": "Si2–Br5", "group": "Br, which leaves", "length_ang": 2.322, "bond_order": 0.83, "charge": -0.34, "hydrogen_bonds_accepted": 0}, {"atoms": "Si2–Si1", "group": "SiH₃", "length_ang": 2.345, "bond_order": 0.98, "charge": 0.42, "angle_from_the_leaving_atom": 102}, {"atoms": "Si2–Si3", "group": "SiH₃", "length_ang": 2.354, "bond_order": 0.97, "charge": 0.43, "angle_from_the_leaving_atom": 106}, {"atoms": "Si2–Si4", "group": "SiH₃", "length_ang": 2.346, "bond_order": 0.98, "charge": 0.42, "angle_from_the_leaving_atom": 102}, {"atoms": "Si2–O9", "group": "OH₂", "length_ang": 3.366, "bond_order": 0, "charge": -0.84, "hydrogen_bonds_accepted": 0, "angle_from_the_leaving_atom": 171}]}, {"point": "intermediate 1", "what": "an adduct", "molecules": "Si₄H₁₁OBr + 4 H₂O", "free_energy_at_25_C_kJ_per_mol": {"ωB97M-V": 10.6, "PBE0-D3(BJ)": 14.7, "r²SCAN-D4": 13.4, "LC-ωPBE-D3(BJ)": 13.9, "ωB97M-V in C-PCM": 11.1}, "energy_without_thermal_terms_by_ωB97M-V_kJ_per_mol": -52.0, "centre": "Si2", "centre's_charge": 0.34, "centre's_neighbours": [{"atoms": "Si2–Br5", "group": "Br, which leaves", "length_ang": 2.891, "bond_order": 0.25, "charge": -0.69, "hydrogen_bonds_accepted": 0}, {"atoms": "Si2–Si1", "group": "SiH₃", "length_ang": 2.341, "bond_order": 0.98, "charge": 0.4, "angle_from_the_leaving_atom": 80}, {"atoms": "Si2–Si3", "group": "SiH₃", "length_ang": 2.34, "bond_order": 0.98, "charge": 0.42, "angle_from_the_leaving_atom": 80}, {"atoms": "Si2–Si4", "group": "SiH₃", "length_ang": 2.339, "bond_order": 0.98, "charge": 0.42, "angle_from_the_leaving_atom": 80}, {"atoms": "Si2–O9", "group": "OH₂", "length_ang": 1.836, "bond_order": 0.48, "charge": -0.73, "hydrogen_bonds_accepted": 0, "angle_from_the_leaving_atom": 178}]}, {"point": "saddle 1", "what": "Between the two ends of its descents, Si2–Br5 breaks and H27 moves from O9 to O6.", "unstable_mode_per_cm": "599i", "that_mode_mostly_changes": ["O6–H27", "O9–H27"], "free_energy_at_25_C_kJ_per_mol": {"ωB97M-V": 9.4, "PBE0-D3(BJ)": 13.2, "r²SCAN-D4": 8.6, "LC-ωPBE-D3(BJ)": 11.8, "ωB97M-V in C-PCM": 11.5}, "energy_without_thermal_terms_by_ωB97M-V_kJ_per_mol": -45.8, "note": "By ωB97M-V, with the thermal terms, it lies under a neighbouring minimum, and so is no barrier from that side.", "centre": "Si2", "centre's_charge": 0.39, "centre's_neighbours": [{"atoms": "Si2–Br5", "group": "Br, which leaves", "length_ang": 3.018, "bond_order": 0.19, "charge": -0.73, "hydrogen_bonds_accepted": 0}, {"atoms": "Si2–Si1", "group": "SiH₃", "length_ang": 2.345, "bond_order": 0.97, "charge": 0.38, "angle_from_the_leaving_atom": 78}, {"atoms": "Si2–Si3", "group": "SiH₃", "length_ang": 2.341, "bond_order": 0.98, "charge": 0.41, "angle_from_the_leaving_atom": 78}, {"atoms": "Si2–Si4", "group": "SiH₃", "length_ang": 2.341, "bond_order": 0.98, "charge": 0.41, "angle_from_the_leaving_atom": 78}, {"atoms": "Si2–O9", "group": "OH₂", "length_ang": 1.778, "bond_order": 0.56, "charge": -0.79, "hydrogen_bonds_accepted": 0, "angle_from_the_leaving_atom": 178}], "other_changing_bonds": [{"atoms": "O6–H27", "length_ang": 1.222, "bond_order": 0.41}, {"atoms": "O9–H27", "length_ang": 1.196, "bond_order": 0.43}]}, {"point": "the products' complex", "molecules": "Si₄H₁₀O + Br⁻ + H₃O⁺ + 3 H₂O", "free_energy_at_25_C_kJ_per_mol": {"ωB97M-V": -6.7, "PBE0-D3(BJ)": -11.6, "r²SCAN-D4": -17.9, "LC-ωPBE-D3(BJ)": -5.7, "ωB97M-V in C-PCM": -0.8}, "energy_without_thermal_terms_by_ωB97M-V_kJ_per_mol": -64.8, "centre": "Si2", "centre's_charge": 0.49, "centre's_neighbours": [{"atoms": "Si2–Br5", "group": "Br, which leaves", "length_ang": 4.156, "bond_order": 0, "charge": -0.74, "hydrogen_bonds_accepted": 3}, {"atoms": "Si2–Si1", "group": "SiH₃", "length_ang": 2.355, "bond_order": 0.96, "charge": 0.36}, {"atoms": "Si2–Si3", "group": "SiH₃", "length_ang": 2.351, "bond_order": 0.96, "charge": 0.38}, {"atoms": "Si2–Si4", "group": "SiH₃", "length_ang": 2.353, "bond_order": 0.97, "charge": 0.37}, {"atoms": "Si2–O9", "group": "OH", "length_ang": 1.684, "bond_order": 0.73, "charge": -0.87, "hydrogen_bonds_accepted": 1}], "imaginary_modes_counted_as_real_per_cm": ["6i"]}], "barrier": {"at_25_C_kJ_per_mol": {"ωB97M-V": 32.3, "PBE0-D3(BJ)": 39.7, "r²SCAN-D4": 37.9, "LC-ωPBE-D3(BJ)": 35.8, "ωB97M-V in C-PCM": 43.1}, "range_over_the_methods_kJ_per_mol": 10.8, "that_range_as_percent_of_ωB97M-V's_barrier": 33, "by_ωB97M-V_it_runs": "from the separate reactants to held point 1", "its_parts_by_ωB97M-V_kJ_per_mol": {"energy_in_a_vacuum": 16.1, "the_continuum": -36.2, "zero_point_energy": 4.9, "thermal_enthalpy": 3.4, "minus_T_times_entropy": 44.1}, "the_same_rise_by_the_structures'_B3LYP-D4_kJ_per_mol": 46.2}, "rates": [{"celsius": 25, "barrier_by_ωB97M-V_kJ_per_mol": 32.3, "log10_of_the_rate_per_second_in_pure_water": {"ωB97M-V": 7.1, "PBE0-D3(BJ)": 5.8, "r²SCAN-D4": 6.2, "LC-ωPBE-D3(BJ)": 6.5, "ωB97M-V in C-PCM": 5.2}}, {"celsius": 80, "barrier_by_ωB97M-V_kJ_per_mol": 40.9, "log10_of_the_rate_per_second_in_pure_water": {"ωB97M-V": 6.8, "PBE0-D3(BJ)": 5.7, "r²SCAN-D4": 6.0, "LC-ωPBE-D3(BJ)": 6.3, "ωB97M-V in C-PCM": 5.2}}, {"celsius": 160, "barrier_by_ωB97M-V_kJ_per_mol": 53.4, "log10_of_the_rate_per_second_in_pure_water": {"ωB97M-V": 6.5, "PBE0-D3(BJ)": 5.6, "r²SCAN-D4": 5.8, "LC-ωPBE-D3(BJ)": 6.1, "ωB97M-V in C-PCM": 5.2}}], "another_path": {"mechanism": "direct: no adduct of the new group was found to lie on the path", "points": ["the reactants' complex", {"point": "held point 2", "what": "No lower saddle was found for this part, in which Si2–O7 forms, Si2–Br5 breaks and H23 moves from O7 to O8. In its place this is the structure relaxed with Si2–O7 held apart, from which DFT falls to the bonded side when it's let go.", "force_left_on_that_bond_eV_per_ang": 0.09, "free_energy_at_25_C_kJ_per_mol": {"ωB97M-V": 33.4, "PBE0-D3(BJ)": 41.1, "r²SCAN-D4": 37.9, "LC-ωPBE-D3(BJ)": 37.3, "ωB97M-V in C-PCM": 39.8}, "energy_without_thermal_terms_by_ωB97M-V_kJ_per_mol": -20.7, "centre": "Si2", "centre's_charge": 0.15, "centre's_neighbours": [{"atoms": "Si2–Br5", "group": "Br, which leaves", "length_ang": 2.324, "bond_order": 0.83, "charge": -0.34, "hydrogen_bonds_accepted": 0}, {"atoms": "Si2–Si1", "group": "SiH₃", "length_ang": 2.345, "bond_order": 0.98, "charge": 0.42, "angle_from_the_leaving_atom": 102}, {"atoms": "Si2–Si3", "group": "SiH₃", "length_ang": 2.355, "bond_order": 0.97, "charge": 0.43, "angle_from_the_leaving_atom": 105}, {"atoms": "Si2–Si4", "group": "SiH₃", "length_ang": 2.345, "bond_order": 0.98, "charge": 0.42, "angle_from_the_leaving_atom": 103}, {"atoms": "Si2–O7", "group": "OH₂", "length_ang": 3.367, "bond_order": 0, "charge": -0.82, "hydrogen_bonds_accepted": 0, "angle_from_the_leaving_atom": 171}]}, "the products' complex"], "barrier_at_25_C_kJ_per_mol": {"ωB97M-V": 33.4, "PBE0-D3(BJ)": 41.1, "r²SCAN-D4": 37.9, "LC-ωPBE-D3(BJ)": 37.3, "ωB97M-V in C-PCM": 39.8}}, "net_reaction": {"about": "That bond's reaction with the neutral reagent, between separate molecules in the continuum with no explicit water, each at 1 mol/L but for water, which is pure. Against eight measured equilibria, ωB97M-V's net reactions are 28 kJ/mol (109%) too favourable for the four in which HF replaces a borate's OH, and 6 (47%) off on average for the rest.", "smiles": "O + [SiH3][Si]([SiH3])([SiH3])Br >> Br + O[Si]([SiH3])([SiH3])[SiH3]", "free_energy_at_25_C_kJ_per_mol": {"ωB97M-V": 26.5, "PBE0-D3(BJ)": 33.8, "r²SCAN-D4": 24.9, "LC-ωPBE-D3(BJ)": 29.1, "CCSD(T)": 30.1, "ωB97M-V in C-PCM": 20.0}, "energy_without_thermal_terms_by_ωB97M-V_kJ_per_mol": 43.5}, "starts_in_the_search": 11442, "doubts": ["Some of these results are doubtful; see the notes after them."], "series": ["Si–Br, with H or SiH₃ on the centre, in which what changes is the number of SiH₃ groups on the centre", "Si(SiH₃)₃–Br with each etchant"], "structures_ang": {"the separate cluster": ["Si 1.921 -0.595 1.038", "Si -0.146 0.277 0.353", "Si -1.798 -1.371 0.111", "Si 0.032 1.670 -1.526", "Br -0.856 1.632 2.076", "H 1.742 -1.371 2.292", "H 2.877 0.517 1.278", "H 2.455 -1.486 -0.024", "H -1.923 -2.139 1.376", "H -3.098 -0.729 -0.208", "H -1.415 -2.291 -0.992", "H 0.496 0.867 -2.688", "H -1.294 2.265 -1.833", "H 1.008 2.754 -1.251"], "the reactants' complex": ["Si 2.768 -1.145 1.474", "Si 0.544 -0.728 2.097", "Si -0.286 1.394 1.541", "Si -0.918 -2.559 2.004", "Br 0.633 -0.459 4.441", "O -2.238 -0.536 -0.820", "O 0.009 2.632 -2.853", "O -2.502 1.843 -2.123", "O 1.815 0.763 -2.050", "O 0.439 -1.051 -0.627", "H 3.644 -1.185 2.674", "H 3.252 -0.069 0.571", "H 2.871 -2.449 0.770", "H 0.583 2.402 2.203", "H -1.664 1.531 2.081", "H -0.301 1.659 0.085", "H -1.020 -3.161 0.652", "H -0.417 -3.593 2.949", "H -2.268 -2.128 2.453", "H -2.685 -1.281 -1.248", "H -1.279 -0.775 -0.815", "H -0.909 2.352 -2.602", "H -0.014 2.745 -3.815", "H -2.869 2.464 -1.475", "H -2.434 0.979 -1.641", "H 2.423 1.211 -1.444", "H 1.177 1.463 -2.347", "H 0.957 -0.395 -1.170", "H 0.687 -1.925 -0.964"], "held point 1": ["Si -0.933 1.241 1.398", "Si -0.659 1.999 -0.805", "Si -2.232 1.113 -2.315", "Si 1.540 2.045 -1.620", "Br -1.144 4.263 -0.621", "O 1.852 -1.524 0.393", "O -2.015 -2.572 0.150", "O 0.014 -2.900 2.056", "O -0.160 -1.250 -1.530", "O 2.940 0.723 1.675", "H -2.296 1.618 1.855", "H 0.067 1.912 2.270", "H -0.768 -0.226 1.505", "H -2.939 -0.050 -1.725", "H -3.237 2.167 -2.620", "H -1.574 0.713 -3.583", "H 1.520 2.711 -2.949", "H 2.125 0.691 -1.765", "H 2.382 2.851 -0.698", "H 2.180 -0.717 0.846", "H 1.285 -1.982 1.049", "H -1.355 -2.761 0.854", "H -2.294 -3.442 -0.171", "H 0.259 -3.805 2.307", "H -0.191 -2.456 2.895", "H -0.875 -1.696 -1.029", "H 0.600 -1.270 -0.905", "H 2.340 1.419 1.984", "H 3.570 1.186 1.100"], "intermediate 1": ["Si 0.268 -1.219 1.717", "Si -0.235 1.024 1.275", "Si -2.399 1.744 1.798", "Si 1.504 2.573 1.498", "Br -0.031 1.121 4.157", "O 1.709 0.566 -1.957", "O -2.196 -0.441 -1.580", "O -0.843 -2.445 -2.766", "O -0.380 1.021 -0.554", "O 1.822 -2.166 -2.014", "H 1.592 -1.362 2.375", "H -0.772 -1.853 2.567", "H 0.324 -1.990 0.440", "H -2.374 3.057 2.490", "H -3.195 1.913 0.546", "H -3.107 0.753 2.645", "H 2.671 1.977 2.193", "H 1.053 3.782 2.232", "H 1.967 3.017 0.149", "H 1.842 -0.414 -1.972", "H 2.512 0.936 -1.558", "H -2.766 -0.810 -0.887", "H -1.731 -1.221 -1.990", "H 0.105 -2.405 -2.501", "H -1.139 -3.332 -2.509", "H -1.129 0.441 -0.968", "H 2.486 -2.582 -2.586", "H 1.972 -2.543 -1.131", "H 0.472 0.857 -1.108"], "saddle 1": ["Si -0.945 1.374 1.304", "Si -0.486 0.973 -0.960", "Si -2.333 1.075 -2.395", "Si 1.510 1.892 -1.768", "Br -1.108 3.926 -0.956", "O 1.721 -1.584 0.387", "O -1.858 -2.389 0.019", "O 0.001 -2.840 2.064", "O -0.076 -0.756 -0.999", "O 3.045 0.451 1.493", "H -2.323 1.878 1.529", "H 0.028 2.321 1.909", "H -0.822 0.092 2.062", "H -2.662 -0.306 -2.866", "H -3.542 1.601 -1.714", "H -2.054 1.890 -3.604", "H 1.309 2.616 -3.048", "H 2.482 0.789 -2.036", "H 2.144 2.800 -0.780", "H 2.197 -0.826 0.834", "H 1.209 -2.063 1.090", "H -1.296 -2.678 0.773", "H -2.055 -3.195 -0.483", "H 0.208 -3.731 2.391", "H -0.227 -2.324 2.855", "H -0.815 -1.386 -0.724", "H 0.851 -1.136 -0.346", "H 3.360 0.261 2.391", "H 2.535 1.272 1.580"], "the products' complex": ["Si 2.691 -0.055 -0.265", "Si 0.779 0.612 -1.467", "Si 1.317 2.481 -2.788", "Si 0.151 -1.169 -2.871", "Br -2.945 -0.951 -0.486", "O -3.288 -0.284 2.746", "O -0.488 -2.376 1.236", "O -0.764 -0.633 3.117", "O -0.429 1.066 -0.385", "O 0.090 1.596 2.234", "H 3.102 0.989 0.712", "H 3.815 -0.291 -1.211", "H 2.433 -1.316 0.484", "H 1.733 3.627 -1.935", "H 2.441 2.139 -3.700", "H 0.151 2.908 -3.609", "H -1.059 -0.862 -3.674", "H -0.059 -2.433 -2.122", "H 1.292 -1.371 -3.808", "H -3.335 -0.490 1.782", "H -3.866 -0.936 3.176", "H -1.162 -2.056 0.593", "H 0.355 -2.365 0.755", "H -1.780 -0.507 3.063", "H -0.555 -1.331 2.397", "H -0.358 0.263 2.797", "H -1.246 0.505 -0.373", "H -0.058 1.489 1.260", "H 1.041 1.752 2.342"], "held point 2": ["Si -1.566 -0.331 -1.077", "Si -1.986 0.259 1.153", "Si -2.633 2.511 1.396", "Si -0.477 -0.421 2.815", "Br -3.884 -0.986 1.651", "O 1.173 -1.926 0.275", "O 0.451 2.478 0.465", "O 2.348 0.566 -0.028", "O 2.578 0.136 -2.790", "O 1.487 -2.425 -2.456", "H -0.301 0.249 -1.584", "H -1.541 -1.808 -1.220", "H -2.695 0.199 -1.888", "H -4.026 2.556 1.916", "H -2.600 3.215 0.090", "H -1.753 3.215 2.362", "H -0.398 -1.902 2.868", "H 0.873 0.157 2.620", "H -1.018 0.065 4.113", "H 1.306 -2.228 -0.651", "H 1.660 -2.559 0.823", "H 0.644 2.799 1.358", "H 1.136 1.783 0.298", "H 1.945 -0.307 0.187", "H 2.476 0.519 -1.003", "H 1.946 0.681 -3.283", "H 2.170 -0.760 -2.763", "H 0.631 -2.585 -2.886", "H 2.058 -3.149 -2.759"]}, "notes_on_the_results": {"doubts": ["The highest point of the climb is held point 1, and no saddle, so the barrier is only a rough one."]}, "run_times": ["search by a learned potential (OrbMol-v2) plus a model of solvation (29 atoms): 845 s on 32 vCPUs (AMD EPYC).", "convergence of saddles, with the descents to their ends, by B3LYP-D4 in C-PCM water, in PySCF, 4 runs (29 atoms): 597 to 1,014 s each on 16 vCPUs (AMD EPYC, Intel Xeon).", "relaxation of the lowest candidates by B3LYP-D4 in C-PCM water, in PySCF, 3 runs (29 atoms): 401 to 790 s each on 16 vCPUs (AMD EPYC, Intel Xeon).", "vibrations by B3LYP-D4 in C-PCM water, in PySCF, 6 runs (29 atoms): 721 to 879 s each on 32 vCPUs (AMD EPYC, Intel Xeon).", "search by a learned potential (OrbMol-v2) plus a model of solvation, 3 runs (14 to 15 atoms): 21 to 538 s each on 16 vCPUs (AMD EPYC).", "relaxation of the lowest candidates by B3LYP-D4 in C-PCM water, in PySCF (14 atoms): 30 s on 8 vCPUs (Intel Xeon).", "vibrations by B3LYP-D4 in C-PCM water, in PySCF, 2 runs (14 to 15 atoms): 125 to 174 s each on 16 vCPUs (AMD EPYC, Intel Xeon).", "relaxation of the lowest candidates by B3LYP-D4 in C-PCM water, in PySCF, 4 runs (2 to 15 atoms): 16 to 165 s each on 4 vCPUs (AMD EPYC).", "vibrations by B3LYP-D4 in C-PCM water, in PySCF, 3 runs (2 to 15 atoms): 7 to 242 s each on 4 vCPUs (AMD EPYC).", "search by a learned potential (OrbMol-v2) plus a model of solvation, 2 runs (2 to 3 atoms): 10 to 18 s each on 4 vCPUs (AMD EPYC).", "def2-TZVPD single points in PySCF, in four functionals in SMD water, and in ωB97M-V also in C-PCM and a vacuum, 6 runs (29 atoms): 530 to 778 s each on 8 vCPUs (AMD EPYC, Intel Xeon).", "def2-TZVPD single points in PySCF, in four functionals in SMD water, and in ωB97M-V also in C-PCM and a vacuum, 5 runs (2 to 15 atoms): 16 to 177 s each on 4 vCPUs (AMD EPYC, Intel Xeon)."]}